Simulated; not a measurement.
{"formula": "Tb2Ni3Si5", "space_group": "Ibam", "property": "electric field gradients and quadrupole couplings", "method": {"name": "r²SCAN", "program": "our DFT code", "known_error": "In our tests on 74 crystals, 83 quadrupole couplings of various elements lay typically 10% from the measured ones, and within 25% four times in five, though small ones can be far off."}, "notes": ["The gradients are for atoms at rest. Vzz is the tensor's principal value of largest size. A coupling is the size of eQVzz/h, for the isotope's tabulated quadrupole moment Q (Stone, IAEA, INDC(NDS)-0833, 2021). A site's number counts its element's sites in the structure's order.", "In our tests on five metals of lanthanides with 4f in the core, each relaxed in both codes, our DFT code's and VASP's gradients at atoms other than the lanthanide and Pt differed by up to a quarter, and small ones and their asymmetries by more.", "Any hyperfine field from the 4f moments of Tb is left out.", "The remaining notes are on the crystal's structure and ground state.", "Tb is calculated as trivalent, with its 4f electrons held in the core, so their moment and levels are left out. Its PAW file is pslibrary's, regenerated with an added f projector that was set by agreement with VASP."], "caution": "Some of these results are doubtful; see the notes after them.", "structure": {"cell": {"a": 9.538, "b": 11.087, "c": 5.636}, "sites": [["Tb", "8j", 0.237, 0.3693, 0], ["Ni", "4a", 0, 0, 0.25], ["Ni", "8j", 0.1129, 0.6335, 0], ["Si", "4b", 0.5, 0, 0.25], ["Si", "8g", 0, 0.2356, 0.25], ["Si", "8j", 0.1503, 0.1079, 0]], "relaxed_in": "r²SCAN", "starting_structure": "a calculated one from the Materials Project"}, "values": {"sites": {"Tb": {"Vzz_1e21_V_per_m2": null}, "Ni1": {"Vzz_1e21_V_per_m2": 2.31, "asymmetry": 0.8, "Vzz_axis": "along b (towards a neighbouring Si)", "isotope": "61Ni", "quadrupole_coupling_size_MHz": 9.05, "highest_NQR_line_MHz": 4.99}, "Ni2": {"Vzz_1e21_V_per_m2": 0.7, "asymmetry": 0.93, "Vzz_axis": "at 24° to its shortest bond (to Si)", "isotope": "61Ni", "quadrupole_coupling_size_MHz": 2.75, "highest_NQR_line_MHz": 1.56}, "Si1": {"Vzz_1e21_V_per_m2": -2.37, "asymmetry": 0.42}, "Si2": {"Vzz_1e21_V_per_m2": -3.47, "asymmetry": 0.37}, "Si3": {"Vzz_1e21_V_per_m2": -3.09, "asymmetry": 0.17}}}, "ground_state": {"method": "r²SCAN", "program": "our DFT code", "energy_above_hull_meV_per_atom": 0, "magnetic_order_without_4f_moments": "none"}, "notes_on_the_results": {"notes": ["In 10²¹ V/m², Vzz comes out as +5.37 (asymmetry 0.78) at Tb. That isn't given as a value, since the 4f electrons are frozen as a round shell, which leaves out their own gradient.", "At Ni2, a coarser mesh of k-points changes the gradient by 8%.", "By Löwdin's projections, Ni1's d orbitals hold 8.89 electrons, and dxy + dx²−y² − (dxz + dyz)/2 − dz² is +0.03, with z along the axis of Vzz; Ni2's d orbitals hold 8.88 electrons, and dxy + dx²−y² − (dxz + dyz)/2 − dz² is +0.02, with z along the axis of Vzz. These counts move charge from anions to cations, so they compare only between sites with like neighbours, and to about 0.03 electron. A positive imbalance makes Vzz more positive, but uneven p orbitals, which aren't counted, often outweigh it.", "The gradient at Ni1 and Ni2 is less sure than the known error says. In our repeats of gradients over 0.3 × 10²¹ V/m² that passed our other checks, our DFT code's and VASP's sizes differed by over a quarter at 17 of 48 sites of Ni and 12 of 44 of Ir, against 4% of all others.", "At Si1, Si2 and Si3, a coarser mesh of k-points may change the gradient by up to a quarter, or by 0.04 × 10²¹ V/m² where it is small.", "Where the asymmetry is near 1, Vzz's sign and axis say little."]}, "run_times": {"this_property": ["Our DFT code, r²SCAN single point with electric field gradients, 2 runs (20 atoms): 25 s (360 k-points) and 36 s (720 k-points) on 16 vCPUs (AMD EPYC).", "Our DFT code, r²SCAN single point (20 atoms, 360 k-points): 32 s on 16 vCPUs (AMD EPYC).", "Together these used 25 vCPU-minutes."]}}